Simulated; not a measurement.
{"material": "amorphous Ni₆₃B₃₇", "nominal_atomic_percent": {"B": 37.0, "Ni": 63.0}, "how_its_cells_were_made": "The learned potential PET-MAD-S 1.6 cooled 6 melts of about 100 atoms (starting temperature 2200 to 2500 K) at 61 to 68 K/ps, with its pressure corrected to DFT's, to 45% of their starting temperature, and then to 300 K in a few ps. VASP, in r²SCAN at one k-point, without spin, then relaxed each glass's atoms and volume at 0 K. So fast a quench leaves more disorder than a real glass has, and the composition may really crystallise or unmix.", "cell": "Number 3 of 6. One cell's values scatter about the glass's.", "atoms_in_the_cell": {"B": 36, "Ni": 62}, "structure": {"method": "A learned potential's quench, relaxed in r²SCAN by VASP.", "cubic_cell_side_angstrom": 9.501, "positions_angstrom": {"B": [[7.05, 0.45, 3.91], [1.14, 6.31, 6.66], [4.11, 5.06, 3.89], [3.23, 7.79, 4.78], [4.46, 3.92, 0.15], [2.31, 2.35, 1.78], [5.53, 2.47, 6.98], [4.39, 5.71, 7.05], [7.48, 8.95, 7.69], [0.04, 0.07, 1.42], [8.12, 7.39, 8.68], [0.89, 0.5, 4.38], [2.52, 3.53, 6.15], [7.12, 3.33, 4.57], [4.41, 1.73, 4.11], [9.3, 2.5, 6.6], [2.71, 7.71, 0.07], [7.53, 3.94, 8.91], [0.45, 6.81, 2.91], [1.47, 3.1, 3.26], [8.32, 3.8, 1.77], [3.69, 9.49, 7.08], [1.15, 8.11, 6.8], [6.82, 7.12, 5.65], [8.28, 7.15, 4.63], [5.0, 5.61, 0.85], [1.27, 8.57, 0.6], [6.4, 1.36, 1.1], [6.26, 5.61, 6.55], [4.94, 0.55, 0.46], [6.93, 7.69, 1.84], [1.24, 4.96, 9.5], [9.33, 5.73, 4.26], [0.1, 1.57, 8.25], [7.07, 4.3, 3.04], [3.68, 8.73, 3.11]], "Ni": [[0.8, 6.94, 8.57], [7.35, 3.55, 6.6], [7.36, 5.33, 4.86], [0.28, 1.5, 2.75], [9.07, 9.25, 8.9], [0.18, 0.38, 6.46], [3.28, 6.77, 3.16], [8.77, 7.58, 6.66], [1.88, 4.85, 7.67], [8.4, 1.73, 4.92], [8.22, 2.19, 0.49], [5.95, 2.46, 8.94], [0.77, 3.71, 1.53], [1.44, 8.57, 2.74], [3.95, 3.65, 7.65], [6.19, 7.38, 7.56], [5.29, 0.49, 2.71], [2.73, 1.11, 3.37], [3.52, 4.63, 1.91], [3.57, 5.97, 9.04], [7.77, 1.43, 7.55], [3.79, 1.82, 6.06], [1.98, 9.19, 8.21], [8.85, 8.9, 3.98], [1.77, 2.21, 7.45], [3.14, 9.46, 1.21], [6.36, 4.06, 1.16], [7.68, 0.03, 2.01], [4.62, 9.21, 4.96], [6.52, 7.95, 3.72], [7.26, 2.23, 2.76], [1.69, 6.43, 1.3], [4.31, 2.29, 1.4], [2.54, 3.36, 0.03], [5.31, 3.43, 3.4], [2.3, 9.36, 5.59], [6.59, 9.0, 0.0], [4.92, 6.62, 5.16], [3.1, 7.39, 6.84], [6.78, 6.49, 0.41], [7.14, 9.08, 5.74], [6.05, 1.78, 5.15], [1.54, 5.13, 3.5], [9.0, 3.8, 3.69], [0.31, 4.58, 5.91], [3.75, 1.38, 8.59], [5.59, 0.45, 7.32], [8.0, 5.6, 7.68], [8.05, 6.03, 2.65], [3.15, 3.36, 4.23], [1.1, 7.27, 4.89], [8.98, 7.66, 1.22], [9.41, 3.57, 8.32], [1.22, 1.31, 0.4], [5.15, 4.16, 5.68], [8.82, 5.24, 0.45], [4.3, 8.47, 8.74], [1.19, 2.33, 5.08], [2.86, 5.4, 5.53], [5.78, 4.91, 8.4], [5.6, 5.79, 2.77], [4.86, 7.72, 1.53]]}}, "density": {"method": "The volume that VASP's r²SCAN gave after the learned potential's quench.", "known_error": "Against 31 measured amorphous metals it was 3% high on average, and its root-mean-square error in a change was 9%.", "g_per_cm3": 7.8}, "resistivity": {"method": "Calculated by the Kubo–Greenwood formula, in r²SCAN without spin, by our plane-wave PAW DFT code, at 500 eV on a shifted 3×3×3 mesh. The formula's delta function is broadened to a half-width of 0.1 eV at 1/e of its height. The conductivity is averaged over the axes. The structure is VASP's relaxed one, with no thermal motion, so the temperature enters only by the Fermi function. Spin–orbit coupling, localisation beyond the cell, and a real sample's impurities, voids and surfaces are left out.", "known_error": "It narrowly missed our bar on 93 measured amorphous metals with under 40% of Mn, Fe and Co. It was about 10% low on average, and the root-mean-square error of the logarithm was 26% (32% among films), against 53% for one constant. By a split made afterwards, the 71 that are based on transition metals give 21% against 28%, with 83% of clearly different pairs in the right order, where our bar is 85%. All ten that measure over 300 µΩ cm came out at 0.4 to 0.7 of that. Only one of the 93 held nitrogen, and none was a boride or phosphide of an early transition metal.", "at_300_k_microohm_cm": 152.0, "at_other_broadenings_microohm_cm": {"0.05 eV": 147.0, "0.2 eV": 148.0, "0.4 eV": 146.0}, "notes_on_the_results": {"cautions": ["Among the checked alloys that were calculated at 100 to 200 µΩ cm, one constant did as well as this method (22%), so a small difference from another such alloy may not be real."]}}, "density_of_states": {"method": "Our sums over the same levels, in r²SCAN without spin, by our plane-wave PAW DFT code, each broadened by exp(−x²/s²) with s = 0.15 eV, and counting both spins.", "known_error": "It wasn't checked against measurements. A measured Sommerfeld coefficient is larger than the bare one, by the electrons' coupling to vibrations and spins.", "at_the_fermi_level_per_ev_and_atom": 0.41}, "run_times": ["r²SCAN ground state and Kubo–Greenwood sums in our DFT code (98 atoms): 110 s on 16 vCPUs (AMD EPYC)."]}